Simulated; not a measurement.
{"fragment": "Al", "formula": "Al", "covered_by": "Al*, 20 in the cell, or 12.2 a nm²", "face": "NiAl(110)", "about": "Part of a network of reactions for the thermal atomic layer deposition of NiAl on itself. The slab was cut from the crystal at rev-vdW-DF2's lattice (a = 2.881 Å), and is 6.2 Å thick, with its lowest 50% of atoms held and Al and Ni outermost. In rev-vdW-DF2 it had the lowest surface energy of 8 endings of 5 low-index faces that aren't polar, each in its smallest cell, at chemical potentials midway between those of the film's equilibria with its two neighbouring solids. In rev-vdW-DF2's tests of this slab with Cl, CO and an adatom, a finer k-mesh than the energies' moved an energy of adsorption by up to 0.02 eV (1.2%), a wider cell (where the site was the same) by 0.01 eV (1.1%), and more held layers by 0.04 eV (2.9%), where the percentages are of those energies' mean size.", "method": "Plane-wave PAW DFT in our DFT code. rev-vdW-DF2 made the structures and vibrations, from starts that learned potentials proposed, and r²SCAN+rVV10, optB88-vdW and RPBE are single points on those structures. optB88-vdW is close kin to rev-vdW-DF2, so their agreement shows little. RPBE has no dispersion, so it binds large fragments too weakly, to the slab and to each other. A star marks what is adsorbed. Energies are electronic, with no zero-point energy unless they say so. PET-MAD ran with D3 dispersion. The slab is Al56Ni56, with its lowest 56 atoms held, in a cell of 1.64 nm² by 22.5 Å, with a dipole correction. Its k-mesh is 2×2 shifted for structures and 3×3 for energies, which are extrapolated from a Gaussian smearing of 0.2 eV. Each energy had a search for lower electronic states. rev-vdW-DF2's also tested for a magnet, and the other methods have spin only where it found one. In a bond or a structure the slab's atoms are marked (s) and the layer's (l), and z is from the slab's highest atom under the layer alone. Atoms count as bonded within 1.22 times the sum of their covalent radii plus 0.1 Å, and hollows of different stacking aren't told apart. Wavenumbers are with the slab held still, so by the reduced mass the stretch of a bond to one of its atoms is too low, by up to about half where that atom is much the lighter. The layer is held still too, so the stretch of a heavy atom's bond to one of its light atoms can be several times too low. The layer serves as the surface. Its atoms stay near their places in the lowest arrangement found in which all touch the slab, and none of the slab's moves by over about 1.8 Å. Each energy is taken against that layer alone. Whatever the equation names is added to the whole layer. Whether such a layer would form, or last at a process's temperature, isn't tested here.", "the_layer_alone_in_rev-vdW-DF2": {"copies_by_their_bonds": {"Al to 1 Al and 2 Ni": 10, "Al to 2 Al and 1 Ni": 6, "Al to 2 Al and 2 Ni": 4}, "contacts_of_bonding_length_between_copies": {"Al–Al": 47}}, "known_errors": ["Against 9 binding energies of H, O and small molecules on Ru, Rh and Ir, derived from measurements, the mean absolute error was 0.33 eV (29% of the mean size) in rev-vdW-DF2, 0.49 (43%) in r²SCAN+rVV10, 0.33 (29%) in optB88-vdW and 0.29 (25%) in RPBE. In rev-vdW-DF2, all of them were too strong. RPBE's error is mostly that of NH₃ and two alkanes, which it binds too weakly or not at all. In rev-vdW-DF2, 7 differences between them of over 0.2 eV (0.61 on average) were 25% off, and 100% had the right sign. So rev-vdW-DF2 missed our pass mark (0.2 eV and 25%, with differences under 50% off and 85% right in sign). Trends between faces are barely tested. No measured case had a halogen, a precursor or a large ligand, or was on Mo or a compound.", "That check is of clean faces. Among spectators only two values were checked, water's binding among O on Ru and CO's barrier to burning among O on Rh (with 0.44 of a layer, against the measured 0.5), and the mean absolute error was 0.18 eV (20% of the mean size) in rev-vdW-DF2, 0.33 (37%) in r²SCAN+rVV10, 0.18 (21%) in optB88-vdW and 0.27 (30%) in RPBE. These are too few for a pass.", "A lower arrangement may exist. A fragment that is no step's reactant has seldom had such a start.", "Of 161 random states and tops on covered faces, a search twice as long from another seed found one lower by over 0.1 eV for 29 (18%), by 1.12 eV at most, and only a higher one for 25. It found one for 1 of the 2 that had none.", "In 14 random cases with no spin in the narrower cells, VASP's r²SCAN+rVV10 gave the saddles' heights over their two ends within 0.008 eV of this program's on average (1.0% of their mean size), and 0.04 eV at worst."], "search": "The learned potential PET-MAD relaxed 32 starts. Another learned potential relaxed the lowest again, with more starts. DFT relaxed 4 of the proposed structures.", "reaction": "Al(solid) → Al*", "its_energy_eV": {"covered": {"rev-vdW-DF2": -0.29, "r²SCAN+rVV10": -0.48, "optB88-vdW": -0.25, "RPBE": -0.25, "range": "0.23 eV, 72% of their mean size (0.23 eV without RPBE)", "signs": "agree"}, "clean": {"rev-vdW-DF2": 0.18, "r²SCAN+rVV10": 0.28, "optB88-vdW": 0.12, "RPBE": 0.33}}, "rise_from_the_clean_face_eV": {"rev-vdW-DF2": -0.47, "r²SCAN+rVV10": -0.76, "optB88-vdW": -0.37, "RPBE": -0.58, "range": "0.39 eV, 72% of their mean size (0.39 eV without RPBE)", "signs": "agree"}, "in_rev-vdW-DF2": {"bonded": "Al to 7 Al and 1 Ni", "bonded_on_the_clean_face": "Al to 2 Al and 2 Ni", "bonds_to_the_slab_Å": {"Al1–Al(l)": [2.71, 2.73, 2.81, 2.85, 2.87], "Al1–Ni(s)": [2.81], "Al1–Al(s)": [2.82, 2.86]}, "bader_charge_e": -0.03, "work_function_eV": {"the_layer_alone": 4.48, "with_it": 4.43}, "wavenumbers_cm-1": "158 186 232", "structure_Å": "Al1 0.00 0.00 2.20; Al(s) 1.38 0.59 -0.19; Al(s) -0.95 -1.12 -0.26; Ni(s) -0.96 1.35 -0.07; Al(l) 0.03 2.79 1.92; Al(l) 2.49 -0.98 1.81; Al(l) 0.25 -2.84 1.83; Al(l) -2.47 1.14 2.01; Al(l) -2.34 -1.62 2.13"}, "notes": ["Some of the clean face's values are from a cell of another width."], "doubts": ["Some of these results are doubtful; see the notes after them."], "notes_on_the_results": {"doubts": ["Al* moves distant atoms of the slab or the layer by up to 0.43 Å, so its energy may include a change of the face itself."]}, "run_times": ["a search for a fragment's layers with the learned potential PET-MAD (146 atoms): 3,855 s on 16 vCPUs (AMD EPYC).", "anneals by molecular dynamics, and relaxations with a learned potential, and not DFT (132 atoms): 59 s on one shared H100.", "relaxations with a learned potential, and not DFT, 2 runs (132 to 133 atoms): 1 to 10 s each on one shared H100.", "rev-vdW-DF2 relaxation of a slab in our DFT code, 9 runs (132 to 133 atoms): 71 to 137 s each on 16 vCPUs (AMD EPYC, Intel Xeon).", "rev-vdW-DF2 single point on a slab in our DFT code, with a search for lower electronic states, 3 runs (132 to 133 atoms): 69 to 443 s each on 16 vCPUs (AMD EPYC, Intel Xeon).", "a search for a fragment's poses with the learned potential PET-MAD (133 atoms): 134 s on 16 vCPUs (AMD EPYC).", "r²SCAN+rVV10 single point on a slab in our DFT code, with a search for lower electronic states, 2 runs (132 to 133 atoms): 219 to 296 s each on 16 vCPUs (AMD EPYC, Intel Xeon).", "optB88-vdW single point on a slab in our DFT code, with a search for lower electronic states, 2 runs (132 to 133 atoms): 87 to 174 s each on 16 vCPUs (Intel Xeon).", "RPBE single point on a slab in our DFT code, with a search for lower electronic states, 2 runs (132 to 133 atoms): 82 to 163 s each on 16 vCPUs (AMD EPYC, Intel Xeon).", "rev-vdW-DF2 force constants of an adsorbate by finite differences in our DFT code (133 atoms): 214 s on 16 vCPUs (AMD EPYC)."]}